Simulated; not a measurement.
{"formula": "CH4Co2O7P2", "space_group": "C2/c", "property": "Bader charges", "method": {"name": "r²SCAN+rVV10, with Bader's analysis of the density", "program": "our DFT code", "known_error": "In our tests on over 100 crystals, our DFT code's and VASP's mean charges of an element differed by 0.01 e in the median, and by about 0.3 e at most, in perchlorates, where our DFT code's match a calculation with all the electrons."}, "notes": ["Sites are numbered by element in the order of the structure's list, and are given only where an element's atoms differ by 0.05 e or more.", "A Bader charge is not an oxidation state: in a salt it's usually smaller, and in an alloy it also counts how the atoms share the space.", "Our own script averages the atoms' charges, and gives any maximum of the density on a bond between two like atoms of a non-metal or metalloid to those atoms.", "The remaining notes are on the crystal's structure and ground state.", "Without a U, the gap in r²SCAN+rVV10 of a compound with moments on an open d shell can be several times too narrow.", "r²SCAN+rVV10 can choose the wrong magnetic order, or give one to a crystal that really has none."], "values": {"mean_charges_e": {"Co": 1.45, "H": 0.36, "C": -1.34, "P": 3.68, "O": -1.48}, "charges_of_unlike_sites_e": {"Co1": 1.46, "Co2": 1.4, "Co3": 1.47, "H1": 0.64, "H2": 0.06, "H3": 0.1, "H4": 0.65, "O1": -1.51, "O2": -1.5, "O3": -1.28, "O4": -1.53, "O5": -1.52, "O6": -1.51, "O7": -1.51}, "mean_basin_volumes_Å3": {"Co": 9.9, "H": 4.4, "C": 12.7, "P": 3.3, "O": 14.7}}, "structure": {"cell": {"a": 18.742, "b": 8.201, "c": 8.863, "beta": 106.86}, "sites": [["Co", "4c", 0.25, 0.25, 0], ["Co", "4e", 0, 0.5263, 0.25], ["Co", "8f", 0.1844, 0.3876, 0.4339], ["H", "8f", 0.0672, 0.3031, 0.5415], ["H", "8f", 0.0616, 0.0739, 0.1771], ["H", "8f", 0.0926, 0.0402, 0.0089], ["H", "8f", 0.1438, 0.2309, 0.6489], ["C", "8f", 0.1037, 0.1081, 0.1194], ["P", "8f", 0.0931, 0.3222, 0.0749], ["P", "8f", 0.1946, 0.0438, 0.243], ["O", "8f", 0.0199, 0.3439, 0.9429], ["O", "8f", 0.0883, 0.4085, 0.2278], ["O", "8f", 0.1177, 0.272, 0.5414], ["O", "8f", 0.1592, 0.3825, 0.0235], ["O", "8f", 0.1843, 0.1248, 0.8065], ["O", "8f", 0.2217, 0.1708, 0.3731], ["O", "8f", 0.2467, 0.0427, 0.1377]], "relaxed_in": "r²SCAN+rVV10", "starting_structure": "a measured one from the Crystallography Open Database"}, "ground_state": {"method": "r²SCAN+rVV10", "program": "our DFT code", "energy_above_hull_meV_per_atom": 37, "magnetic_order": "antiferromagnetic"}, "notes_on_the_results": {"notes": ["The basins leave out 2% of the cell, where the density is under 0.001 electrons per bohr³."]}, "run_times": {"this_property": ["Our DFT code, r²SCAN+rVV10 single point with Bader charges (128 atoms, 32 k-points, spin-polarised): 12 min on 16 vCPUs (AMD EPYC)."]}}